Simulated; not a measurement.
{"formula": "CaY5", "space_group": "P4/mmm", "property": "altermagnetism and spin splitting", "method": {"name": "r²SCAN", "program": "dft", "known_error": "Its classing of a given order agreed with a second analysis for all 137 antiferromagnets in our tests, so it is as sure as the calculated order and structure."}, "notes": ["These values belong to the calculated collinear order, which may well not be the real one, and another order would have others.", "The remaining notes are on the crystal's structure and ground state.", "r²SCAN can give a metal moments that are too large, or that the real one lacks, and can choose the wrong order."], "caution": "The crystal's structure or ground state is in some doubt; see the notes after the results.", "structure": {"cell": {"a": 3.717, "c": 15.181}, "sites": [["Ca", "1a", 0, 0, 0], ["Y", "1d", 0.5, 0.5, 0.5], ["Y", "2g", 0, 0, 0.3434], ["Y", "2h", 0.5, 0.5, 0.1889]], "relaxed_in": "r²SCAN", "starting_structure": "a calculated one from the Alexandria database"}, "values": {"is_altermagnet": false, "largest_spin_moment_within_a_sphere_μB": 0.53}, "ground_state": {"method": "r²SCAN", "program": "dft", "energy_above_hull_meV_per_atom": 58, "magnetic_order": "antiferromagnetic"}, "notes_on_the_results": {"notes": ["In the calculated order, spins are parallel out to 5.26 Å, and opposed in all of the Y3–Y3 pairs at 5.74 Å and in all at 6.83 Å. An element's sites are numbered as they come in the structure. The real crystal's pattern can be another.", "It isn't an altermagnet, since an inversion takes one spin's atoms to the other's, which makes the two spins' bands the same at every k-point. None of the orders that were searched is one.", "The remaining notes are on the crystal's structure and ground state.", "Another structure of this formula, one from Alexandria in space group Cm, lies 18 meV per atom below the crystal."]}}